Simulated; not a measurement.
{"series": "Binding of C₂H₃N₃, to give Cu(I) with n × 1,2,4-triazole, at a net charge of +1", "what_changes": "the number of ligands, n", "about": "These values are gathered from the members' own records, and the series may have further members that aren't given here. A pair of members is compared in the methods that have both. The methods disagree on it if two put it in opposite orders, each by more than any stated margin, and it's otherwise too close to tell if one is within that margin. Signs are counted likewise. A percentage is null where the mean size is within the margin. Agreement between methods doesn't show that they're right.", "quantities": [{"quantity": "log₁₀ K of binding, with 12 outer waters", "methods_and_checks": ["Single points in def2-TZVPD and SMD water, with any CCSD(T) in a local approximation (DLPNO) and near its basis limit, on B3LYP-D4's structures and vibrations of the lowest forms that a learned potential proposed, at 25 °C. Any CCSD(T) has ωB97M-V's outer waters. All methods share their arrangements, which scatter by about 6 kJ/mol a solute, so small differences between members may be chance. Against 553 binding constants that were measured, or follow from measured constants, ωB97M-V's values with 12 outer waters were 2.5 powers of ten off on average (50% of their mean size), with a mean error of +1.8. The other methods' average misses were: PBE0-D3(BJ) 3.3, r²SCAN-D4 2.9, CCSD(T) 2.5 (on 131). Between like-charged cases that differ only in the ion or the ligand, the 2741 changes were off by 67% of their measured mean size, and 92% of the 1754 of a power of ten or more had the right sign. Within one oxidation state, the 2708 changes were off by 67% of their measured mean size, and 92% of the 1736 of a power of ten or more had the right sign. The check of ωB97M-V, whose marks were 2 powers of ten, 50% and 85%, was missed."], "members": [{"member": "n = 1", "note": "[Cu(H₂O)₄]⁺ + C₂H₃N₃ ⇌ [Cu(C₂H₃N₃)(H₂O)₂]⁺ + 2 H₂O. Its record lists a doubt.", "ωB97M-V": 3.8, "PBE0-D3(BJ)": 4.1, "r²SCAN-D4": 5.4, "CCSD(T)": 6.6}, {"member": "n = 2", "note": "[Cu(C₂H₃N₃)(H₂O)₂]⁺ + C₂H₃N₃ ⇌ [Cu(C₂H₃N₃)₂(H₂O)]⁺ + H₂O. Its record lists a doubt.", "ωB97M-V": 3.4, "PBE0-D3(BJ)": 4.8, "r²SCAN-D4": 3.9}], "agreement": {"margin": 0.5, "all methods": {"on_each_member's_sign": {"agree": 2, "disagree": 0}, "on_each_pair's_order": {"agree": 0, "disagree": 1}}, "PBE0-D3(BJ) against ωB97M-V": {"on_each_member's_sign": {"agree": 2, "disagree": 0}, "on_each_pair's_order": {"agree": 0, "disagree": 0, "too_close_to_tell": 1}, "mean_difference": 0.85, "mean_absolute_difference_as_percent_of_the_mean_size": 23.6, "mean_absolute_difference_in_changes_between_members_as_percent_of_their_mean_size": null}, "r²SCAN-D4 against ωB97M-V": {"on_each_member's_sign": {"agree": 2, "disagree": 0}, "on_each_pair's_order": {"agree": 0, "disagree": 0, "too_close_to_tell": 1}, "mean_difference": 1.05, "mean_absolute_difference_as_percent_of_the_mean_size": 29.2, "mean_absolute_difference_in_changes_between_members_as_percent_of_their_mean_size": null}}}, {"quantity": "log₁₀ K of binding, with no outer waters", "methods_and_checks": ["Single points in def2-TZVPD and SMD water, with any CCSD(T) in a local approximation (DLPNO) and near its basis limit, on B3LYP-D4's structures and vibrations of the lowest forms that a learned potential proposed, at 25 °C. Each species' form was chosen by ωB97M-V, allowing for outer waters, and so needn't be its lowest without them, or in another method. Against 553 binding constants that were measured, or follow from measured constants, ωB97M-V's values with no outer waters were 9.3 powers of ten off on average (185% of their mean size), with a mean error of +9.3. The other methods' average misses were: PBE0-D3(BJ) 10.0, r²SCAN-D4 10.1, LC-ωPBE-D3(BJ) 10.4, CCSD(T) 9.1 (on 188). Between like-charged cases that differ only in the ion or the ligand, the 2741 changes were off by 121% of their measured mean size, and 93% of the 1754 of a power of ten or more had the right sign. Within one oxidation state, the 2708 changes were off by 120% of their measured mean size, and 93% of the 1736 of a power of ten or more had the right sign. The check of ωB97M-V, whose marks were 2 powers of ten, 50% and 85%, was missed."], "members": [{"member": "n = 1", "note": "[Cu(H₂O)₄]⁺ + C₂H₃N₃ ⇌ [Cu(C₂H₃N₃)(H₂O)₂]⁺ + 2 H₂O. Its record lists a doubt.", "ωB97M-V": 5.1, "PBE0-D3(BJ)": 6.1, "r²SCAN-D4": 6.8, "LC-ωPBE-D3(BJ)": 7.1, "CCSD(T)": 7.9}, {"member": "n = 2", "note": "[Cu(C₂H₃N₃)(H₂O)₂]⁺ + C₂H₃N₃ ⇌ [Cu(C₂H₃N₃)₂]⁺ + 2 H₂O. Its record lists a doubt.", "ωB97M-V": 4.5, "PBE0-D3(BJ)": 5.6, "r²SCAN-D4": 4.8, "LC-ωPBE-D3(BJ)": 6.2, "CCSD(T)": 6.8}], "agreement": {"margin": 0.5, "all methods": {"on_each_member's_sign": {"agree": 2, "disagree": 0}, "on_each_pair's_order": {"agree": 0, "disagree": 0, "too_close_to_tell": 1}}, "PBE0-D3(BJ) against ωB97M-V": {"on_each_member's_sign": {"agree": 2, "disagree": 0}, "on_each_pair's_order": {"agree": 0, "disagree": 0, "too_close_to_tell": 1}, "mean_difference": 1.05, "mean_absolute_difference_as_percent_of_the_mean_size": 21.9, "mean_absolute_difference_in_changes_between_members_as_percent_of_their_mean_size": 16.7}, "r²SCAN-D4 against ωB97M-V": {"on_each_member's_sign": {"agree": 2, "disagree": 0}, "on_each_pair's_order": {"agree": 1, "disagree": 0}, "mean_difference": 1.0, "mean_absolute_difference_as_percent_of_the_mean_size": 20.8, "mean_absolute_difference_in_changes_between_members_as_percent_of_their_mean_size": 233.3}, "LC-ωPBE-D3(BJ) against ωB97M-V": {"on_each_member's_sign": {"agree": 2, "disagree": 0}, "on_each_pair's_order": {"agree": 1, "disagree": 0}, "mean_difference": 1.85, "mean_absolute_difference_as_percent_of_the_mean_size": 38.5, "mean_absolute_difference_in_changes_between_members_as_percent_of_their_mean_size": 50.0}, "CCSD(T) against ωB97M-V": {"on_each_member's_sign": {"agree": 2, "disagree": 0}, "on_each_pair's_order": {"agree": 1, "disagree": 0}, "mean_difference": 2.55, "mean_absolute_difference_as_percent_of_the_mean_size": 53.1, "mean_absolute_difference_in_changes_between_members_as_percent_of_their_mean_size": 83.3}}}, {"quantity": "the product's shortest bond from the centre to that ligand, in Å", "methods_and_checks": ["B3LYP-D4 in C-PCM water, with no outer waters. Each species' form was chosen by ωB97M-V, allowing for outer waters, and so needn't be its lowest without them, or in another method."], "members": [{"member": "n = 1", "note": "In [Cu(C₂H₃N₃)(H₂O)₂]⁺.", "B3LYP-D4": 1.914}, {"member": "n = 2", "note": "In [Cu(C₂H₃N₃)₂]⁺.", "B3LYP-D4": 1.894}]}]}